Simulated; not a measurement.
{"formula": "C12H20AuF6N4Sb", "space_group": "P-1", "property": "Mössbauer parameters", "of": {"nucleus": "197Au"}, "method": {"name": "r²SCAN+rVV10", "program": "dft", "known_error": "Those of linear gold(I) were 11 to 38% too small, and those of square-planar gold(III) up to 1.9 mm/s off, most of all where the measured one is near zero."}, "notes": ["Spin–orbit coupling is left out, which can move the gradients at and beside Au and Sb. In our tests it moved some heavy elements' by next to nothing, and Bi's in Bi₂Se₃ by over half.", "The line was fitted to shifts from −1.47 to +2.45 mm/s, so one outside that range may be further off.", "The remaining notes are on the crystal's structure and ground state.", "In a crystal of molecules, the gap in r²SCAN+rVV10 was typically 35 to 45% narrower than by G₀W₀ in our tests."], "values": {"sites": {"Au": {"isomer_shift_mm_per_s": null, "quadrupole_splitting_mm_per_s": -6.5, "Vzz_1e21_V_per_m2": -60.6, "asymmetry": 0.26, "Vzz_axis": "towards a neighbouring N"}}}, "structure": {"cell": {"a": 7.155, "b": 7.652, "c": 8.169, "alpha": 87.02, "beta": 82.48, "gamma": 70.91}, "sites": [["N", "2i", 0.1162, 0.7337, 0.9339], ["N", "2i", 0.2014, 0.5958, 0.0399], ["H", "2i", 0.0373, 0.287, 0.4081], ["H", "2i", 0.0004, 0.9115, 0.6636], ["H", "2i", 0.2569, 0.502, 0.2758], ["H", "2i", 0.0346, 0.6934, 0.2643], ["H", "2i", 0.193, 0.7519, 0.5364], ["H", "2i", 0.3095, 0.3742, 0.6946], ["H", "2i", 0.2889, 0.2076, 0.1226], ["H", "2i", 0.2718, 0.7268, 0.2302], ["H", "2i", 0.5043, 0.2723, 0.1134], ["H", "2i", 0.5337, 0.845, 1.0547], ["Au", "1a", 0, 0, 0], ["Sb", "1f", 0.5, 0, 0.5], ["C", "2i", 0.0719, 0.7655, 0.6362], ["C", "2i", 0.1496, 0.6586, 0.7832], ["C", "2i", 0.1901, 0.6324, 0.2134], ["C", "2i", 0.2588, 0.4714, 0.7943], ["C", "2i", 0.2891, 0.4349, 0.9584], ["C", "2i", 0.393, 0.2586, 0.0399], ["F", "2i", 0.2642, 0.0644, 0.6506], ["F", "2i", 0.3634, 0.9471, 0.3351], ["F", "2i", 0.4341, 0.2502, 0.4278]], "relaxed_in": "r²SCAN+rVV10", "starting_structure": "a measured one from the Crystallography Open Database"}, "ground_state": {"method": "r²SCAN+rVV10", "program": "dft", "energy_above_hull_meV_per_atom": 200, "magnetic_order": "none"}, "notes_on_the_results": {"notes": ["The parameters are for atoms at rest. Velocities are for the γ ray of 77.3 keV. The splitting has the sign of eQVzz, for the ground level's tabulated quadrupole moment Q of +547 mb (Stone, IAEA, INDC(NDS)-0833, 2021).", "At Au the isomer shift comes out as +2.87 mm/s.", "By Löwdin's projections in the DFT code, Au's d orbitals hold 9.56 electrons, and dxy + dx²−y² − (dxz + dyz)/2 − dz² is +0.39, with z along the axis of Vzz. These counts move charge from anions to cations, so they compare only between sites with like neighbours, and to about 0.03 electron. A positive imbalance makes Vzz more positive, but uneven p orbitals, which aren't counted, often outweigh it.", "The isomer shift is against a source in Pt, from the density at the nucleus by a straight line that is fitted to the measured shifts of 12 sites. It misses those by nearly a fifth of their range, so the shift isn't given as a value.", "The remaining notes are on the crystal's structure and ground state.", "Its volume ends 10% smaller than in the measured structure from which it began. The calculation leaves out thermal and zero-point expansion."]}, "run_times": {"this_property": ["r²SCAN+rVV10 single point with electric field gradients (44 atoms, 120 k-points): 67 s on 4 vCPUs (Intel Xeon).", "r²SCAN+rVV10 single point (44 atoms, 120 k-points): 21 s on 16 vCPUs (AMD EPYC).", "Together these used 10 vCPU-minutes."]}}